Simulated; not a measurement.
{"series": "addition to dangling bonds, as the site's atoms change (reaction: C₂H₂(g) → C₂H₂*; crystal: Si; face: (001)-2×1; cover of the other sites: none; site: the two atoms of one dimer)", "what_changes": "the site's atoms", "about": "These values are gathered from the members' own records, and the series may have further members that aren't given here. A pair of members is compared in the methods that have both. The methods disagree on it if two put it in opposite orders, each by more than any stated margin, and it's otherwise too close to tell if one is within that margin. Signs are counted likewise. A percentage is null where the mean size is within the margin. Agreement between methods doesn't show that they're right.", "quantities": [{"quantity": "the barrier from the lowest earlier minimum on the surface to the saddle, in eV", "methods_and_checks": ["Plane-wave PAW DFT on slabs in the DFT code, with no zero-point terms. A learned potential proposed the structures, r²SCAN+rVV10 converged them, and any other method is a single point on those. This sort of step missed our check against measurements. Against the measured activation energy of acetylene's sticking on Si(001), with zero-point terms added and the lowest of our mechanisms, r²SCAN+rVV10 was 0.50 eV too low (311% of its size). On the same structures the error was 0.48 eV (302%) in HSE06-D3(BJ), 0.41 eV (255%) in rev-vdW-DF2, 0.01 eV (6%) in RPBE. An apparent activation energy of sticking is only a rough measure of the saddle's energy from the gas. RPBE has no dispersion term, so can put a state that dispersion binds, as it does a large adsorbed molecule, far too high. The methods' agreement is therefore also counted without it."], "members": [{"member": "at the two atoms of one dimer (bare Ge and bare Ge)", "r²SCAN+rVV10": 0.21, "HSE06-D3(BJ)": 0.32, "rev-vdW-DF2": 0.23, "RPBE": 0.22}, {"member": "at the two atoms of one dimer (bare Si and bare Si)", "note": "Its own record lists a doubt.", "r²SCAN+rVV10": 0.05, "HSE06-D3(BJ)": 0.08, "rev-vdW-DF2": 0.04, "RPBE": 0.0}], "agreement": {"margin": 0.03, "all methods but RPBE": {"on_each_member's_sign": {"agree": 2, "disagree": 0}, "on_each_pair's_order": {"agree": 1, "disagree": 0}}, "all methods": {"on_each_member's_sign": {"agree": 1, "disagree": 0, "too_close_to_tell": 1}, "on_each_pair's_order": {"agree": 1, "disagree": 0}}, "HSE06-D3(BJ) against r²SCAN+rVV10": {"on_each_member's_sign": {"agree": 2, "disagree": 0}, "on_each_pair's_order": {"agree": 1, "disagree": 0}, "mean_difference": 0.07, "mean_absolute_difference_as_percent_of_the_mean_size": 53.8, "mean_absolute_difference_in_changes_between_members_as_percent_of_their_mean_size": 50.0}, "rev-vdW-DF2 against r²SCAN+rVV10": {"on_each_member's_sign": {"agree": 2, "disagree": 0}, "on_each_pair's_order": {"agree": 1, "disagree": 0}, "mean_difference": 0.005, "mean_absolute_difference_as_percent_of_the_mean_size": 11.5, "mean_absolute_difference_in_changes_between_members_as_percent_of_their_mean_size": 18.8}, "RPBE against r²SCAN+rVV10": {"on_each_member's_sign": {"agree": 1, "disagree": 0, "too_close_to_tell": 1}, "on_each_pair's_order": {"agree": 1, "disagree": 0}, "mean_difference": -0.02, "mean_absolute_difference_as_percent_of_the_mean_size": 23.1, "mean_absolute_difference_in_changes_between_members_as_percent_of_their_mean_size": 37.5}}}, {"quantity": "the largest rise on the whole way from the reactants to the products, any desorption included, in eV", "methods_and_checks": ["Plane-wave PAW DFT on slabs in the DFT code, with no zero-point terms. A learned potential proposed the structures, r²SCAN+rVV10 converged them, and any other method is a single point on those. This sort of step missed our check against measurements. Against the measured activation energy of acetylene's sticking on Si(001), with zero-point terms added and the lowest of our mechanisms, r²SCAN+rVV10 was 0.50 eV too low (311% of its size). On the same structures the error was 0.48 eV (302%) in HSE06-D3(BJ), 0.41 eV (255%) in rev-vdW-DF2, 0.01 eV (6%) in RPBE. An apparent activation energy of sticking is only a rough measure of the saddle's energy from the gas. RPBE has no dispersion term, so can put a state that dispersion binds, as it does a large adsorbed molecule, far too high. The methods' agreement is therefore also counted without it."], "members": [{"member": "at the two atoms of one dimer (bare Ge and bare Ge)", "r²SCAN+rVV10": 0.21, "HSE06-D3(BJ)": 0.32, "rev-vdW-DF2": 0.23, "RPBE": 0.22}, {"member": "at the two atoms of one dimer (bare Si and bare Si)", "note": "Its own record lists a doubt.", "r²SCAN+rVV10": 0.05, "HSE06-D3(BJ)": 0.08, "rev-vdW-DF2": 0.04, "RPBE": 0.0}], "agreement": {"margin": 0.03, "all methods but RPBE": {"on_each_member's_sign": {"agree": 2, "disagree": 0}, "on_each_pair's_order": {"agree": 1, "disagree": 0}}, "all methods": {"on_each_member's_sign": {"agree": 1, "disagree": 0, "too_close_to_tell": 1}, "on_each_pair's_order": {"agree": 1, "disagree": 0}}, "HSE06-D3(BJ) against r²SCAN+rVV10": {"on_each_member's_sign": {"agree": 2, "disagree": 0}, "on_each_pair's_order": {"agree": 1, "disagree": 0}, "mean_difference": 0.07, "mean_absolute_difference_as_percent_of_the_mean_size": 53.8, "mean_absolute_difference_in_changes_between_members_as_percent_of_their_mean_size": 50.0}, "rev-vdW-DF2 against r²SCAN+rVV10": {"on_each_member's_sign": {"agree": 2, "disagree": 0}, "on_each_pair's_order": {"agree": 1, "disagree": 0}, "mean_difference": 0.005, "mean_absolute_difference_as_percent_of_the_mean_size": 11.5, "mean_absolute_difference_in_changes_between_members_as_percent_of_their_mean_size": 18.8}, "RPBE against r²SCAN+rVV10": {"on_each_member's_sign": {"agree": 1, "disagree": 0, "too_close_to_tell": 1}, "on_each_pair's_order": {"agree": 1, "disagree": 0}, "mean_difference": -0.02, "mean_absolute_difference_as_percent_of_the_mean_size": 23.1, "mean_absolute_difference_in_changes_between_members_as_percent_of_their_mean_size": 37.5}}}, {"quantity": "the saddle's energy from the gas, in eV", "methods_and_checks": ["Plane-wave PAW DFT on slabs in the DFT code, with no zero-point terms. A learned potential proposed the structures, r²SCAN+rVV10 converged them, and any other method is a single point on those. This sort of step missed our check against measurements. Against the measured activation energy of acetylene's sticking on Si(001), with zero-point terms added and the lowest of our mechanisms, r²SCAN+rVV10 was 0.50 eV too low (311% of its size). On the same structures the error was 0.48 eV (302%) in HSE06-D3(BJ), 0.41 eV (255%) in rev-vdW-DF2, 0.01 eV (6%) in RPBE. An apparent activation energy of sticking is only a rough measure of the saddle's energy from the gas. RPBE has no dispersion term, so can put a state that dispersion binds, as it does a large adsorbed molecule, far too high. The methods' agreement is therefore also counted without it."], "members": [{"member": "at the two atoms of one dimer (bare Ge and bare Ge)", "r²SCAN+rVV10": -0.4, "HSE06-D3(BJ)": -0.34, "rev-vdW-DF2": -0.29, "RPBE": 0.13}, {"member": "at the two atoms of one dimer (bare Si and bare Si)", "note": "Its own record lists a doubt.", "r²SCAN+rVV10": -0.67, "HSE06-D3(BJ)": -0.66, "rev-vdW-DF2": -0.58, "RPBE": -0.17}], "agreement": {"margin": 0.03, "all methods but RPBE": {"on_each_member's_sign": {"agree": 2, "disagree": 0}, "on_each_pair's_order": {"agree": 1, "disagree": 0}}, "all methods": {"on_each_member's_sign": {"agree": 1, "disagree": 1}, "on_each_pair's_order": {"agree": 1, "disagree": 0}}, "HSE06-D3(BJ) against r²SCAN+rVV10": {"on_each_member's_sign": {"agree": 2, "disagree": 0}, "on_each_pair's_order": {"agree": 1, "disagree": 0}, "mean_difference": 0.035, "mean_absolute_difference_as_percent_of_the_mean_size": 6.5, "mean_absolute_difference_in_changes_between_members_as_percent_of_their_mean_size": 18.5}, "rev-vdW-DF2 against r²SCAN+rVV10": {"on_each_member's_sign": {"agree": 2, "disagree": 0}, "on_each_pair's_order": {"agree": 1, "disagree": 0}, "mean_difference": 0.1, "mean_absolute_difference_as_percent_of_the_mean_size": 18.7, "mean_absolute_difference_in_changes_between_members_as_percent_of_their_mean_size": 7.4}, "RPBE against r²SCAN+rVV10": {"on_each_member's_sign": {"agree": 1, "disagree": 1}, "on_each_pair's_order": {"agree": 1, "disagree": 0}, "mean_difference": 0.515, "mean_absolute_difference_as_percent_of_the_mean_size": 96.3, "mean_absolute_difference_in_changes_between_members_as_percent_of_their_mean_size": 11.1}}}, {"quantity": "the reaction energy, in eV", "methods_and_checks": ["Plane-wave PAW DFT on slabs in the DFT code, with no zero-point terms. A learned potential proposed the structures, r²SCAN+rVV10 converged them, and any other method is a single point on those. This sort of step missed our check against measurements. Against the measured activation energy of acetylene's sticking on Si(001), with zero-point terms added and the lowest of our mechanisms, r²SCAN+rVV10 was 0.50 eV too low (311% of its size). On the same structures the error was 0.48 eV (302%) in HSE06-D3(BJ), 0.41 eV (255%) in rev-vdW-DF2, 0.01 eV (6%) in RPBE. An apparent activation energy of sticking is only a rough measure of the saddle's energy from the gas. RPBE has no dispersion term, so can put a state that dispersion binds, as it does a large adsorbed molecule, far too high. The methods' agreement is therefore also counted without it."], "members": [{"member": "at the two atoms of one dimer (bare Ge and bare Ge)", "r²SCAN+rVV10": -2.02, "HSE06-D3(BJ)": -2.05, "rev-vdW-DF2": -1.68, "RPBE": -1.24}, {"member": "at the two atoms of one dimer (bare Si and bare Si)", "note": "Its own record lists a doubt.", "r²SCAN+rVV10": -3.03, "HSE06-D3(BJ)": -3.06, "rev-vdW-DF2": -2.76, "RPBE": -2.34}], "agreement": {"margin": 0.03, "all methods but RPBE": {"on_each_member's_sign": {"agree": 2, "disagree": 0}, "on_each_pair's_order": {"agree": 1, "disagree": 0}}, "all methods": {"on_each_member's_sign": {"agree": 2, "disagree": 0}, "on_each_pair's_order": {"agree": 1, "disagree": 0}}, "HSE06-D3(BJ) against r²SCAN+rVV10": {"on_each_member's_sign": {"agree": 2, "disagree": 0}, "on_each_pair's_order": {"agree": 1, "disagree": 0}, "mean_difference": -0.03, "mean_absolute_difference_as_percent_of_the_mean_size": 1.2, "mean_absolute_difference_in_changes_between_members_as_percent_of_their_mean_size": 0.0}, "rev-vdW-DF2 against r²SCAN+rVV10": {"on_each_member's_sign": {"agree": 2, "disagree": 0}, "on_each_pair's_order": {"agree": 1, "disagree": 0}, "mean_difference": 0.305, "mean_absolute_difference_as_percent_of_the_mean_size": 12.1, "mean_absolute_difference_in_changes_between_members_as_percent_of_their_mean_size": 6.9}, "RPBE against r²SCAN+rVV10": {"on_each_member's_sign": {"agree": 2, "disagree": 0}, "on_each_pair's_order": {"agree": 1, "disagree": 0}, "mean_difference": 0.735, "mean_absolute_difference_as_percent_of_the_mean_size": 29.1, "mean_absolute_difference_in_changes_between_members_as_percent_of_their_mean_size": 8.9}}}]}